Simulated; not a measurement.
{"formula": "AgTiF6", "space_group": "C2/m", "property": "magnetic ordering temperature, exchange couplings and magnons", "method": {"name": "r²SCAN+rVV10 fit to collinear orders' energies, with a classical Monte Carlo", "program": "The DFT code and UppASD 6.0.2", "known_error": "Our tests had too few crystals with such spins to give its error."}, "notes": ["The couplings are from the energies of collinear orders, with the relaxed crystal held. 26 runs were made, in cells of up to 32 atoms. The k-meshes have 24 to 48 points.", "The magnons are from linear spin-wave theory without anisotropy.", "The Curie–Weiss temperature is much rougher than an ordering temperature, and can have the wrong sign where couplings compete.", "A coupling's neighbours are the number of such pairs that an atom of its first site has, on average.", "With the same couplings, quantum spins S would have mean-field and Curie–Weiss temperatures (S + 1)/S times as large as these classical ones.", "The remaining notes are on the crystal's structure and ground state.", "Without a U, the gap in r²SCAN+rVV10 of a compound with moments on an open d shell can be several times too narrow.", "r²SCAN+rVV10 can choose the wrong magnetic order, or give one to a crystal that really has none."], "caution": "The crystal's structure or ground state is in some doubt; see the notes after the results.", "values": {"neel_temperature_K": null, "mean_field_temperature_K": 27, "curie_weiss_temperature_K": -24, "model_keeps_the_order": true, "magnon_bandwidth_meV": 15, "fastest_magnon_speed_km_per_s": 11, "slowest_magnon_speed_km_per_s": 0.98, "mean_spins_with_what_they_induce_μB": {"Ag": 1.0}, "chief_couplings": [{"pair": "Ag–Ag", "distance_Å": 5.12, "neighbours": 2, "spins": "opposed", "J_meV": -0.33}, {"pair": "Ag–Ag", "distance_Å": 5.12, "neighbours": 4, "spins": "opposed", "J_meV": 0.03}, {"pair": "Ag–Ag", "distance_Å": 5.66, "neighbours": 2, "spins": "parallel", "J_meV": 0.13}, {"pair": "Ag–Ag", "distance_Å": 5.68, "neighbours": 4, "spins": "parallel", "J_meV": 0.05}, {"pair": "Ag–Ag", "distance_Å": 7.63, "neighbours": 4, "spins": "opposed", "J_meV": -1.51}]}, "structure": {"cell": {"a": 8.528, "b": 5.664, "c": 5.111, "beta": 117.34}, "sites": [["Ag", "2a", 0, 0, 0], ["Ti", "2d", 0, 0.5, 0.5], ["F", "4i", 0.2787, 0, 0.474], ["F", "8j", 0.0759, 0.2642, 0.795]], "relaxed_in": "r²SCAN+rVV10", "starting_structure": "a calculated one from the Alexandria database"}, "ground_state": {"method": "r²SCAN+rVV10", "program": "dft", "energy_above_hull_meV_per_atom": 13, "magnetic_order": "antiferromagnetic"}, "notes_on_the_results": {"notes": ["They are fitted to E = −Σ J e·e over pairs of unit vectors, so a positive J favours parallel spins. There are 7 couplings, out to 8.5 Å, which take in those of longer bonds. Of the couplings, 2 are too small to tell from none, and taken as none. The fit misses the energies by 0.04 meV per spin, where those energies span 6.9 meV per spin. Divalent silver is like divalent copper, for which KCuF₃ came out over four times too warm, and it has hardly been tested here.", "All of one atom's couplings add up to: Ag +7.08 meV. In such a sum each counts as positive where it favours this order. In the model, parallel spins lie 6.6 meV per spin above this order, with the structure held.", "In the model this order is stable against every small turn, so no spiral, canting or other order lies lower.", "In a classical Monte Carlo (UppASD) it orders at 18 K, against 27 K in mean field. In one direction the order has next to no stiffness, so the Monte Carlo's figure depends much on the shape of the sample that was simulated, and isn't given as a value.", "The remaining notes are on the crystal's structure and ground state.", "Another structure of this formula, a measured one (COD 1509334) in space group P-1, lies 13 meV per atom below the crystal."]}, "run_times": {"this_property": ["r²SCAN+rVV10 single point, 6 runs (16 atoms, spin-polarised): from 15 s (48 k-points) to 17 s (40 k-points) on 4 vCPUs (AMD EPYC), summing to 98 s.", "r²SCAN+rVV10 single point, 20 runs (spin-polarised): from 7 s (16 atoms, 40 k-points) to 19 s (32 atoms, 24 k-points) on 16 vCPUs, summing to 3.7 min.", "UppASD, classical Heisenberg Monte Carlo temperature scan with the model's ground state and spin waves (2 spins and 16 couplings per cell, supercells of some thousands of spins): 19 s on 16 vCPUs (Intel Xeon).", "Together these used 71 vCPU-minutes."]}}